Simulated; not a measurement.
{"formula": "Mg2TaN3", "space_group": "C2/m", "property": "Seebeck coefficient against doping and temperature", "of": {"carriers": "holes"}, "method": {"name": "Boltzmann equation at a constant relaxation time, on HSE06's bands with spin–orbit coupling, as our own script fitted them to its levels and r²SCAN's", "program": "The DFT code and BoltzTraP2 26.3.1"}, "notes": ["BoltzTraP2 interpolated the bands from 432 k-points that symmetry leaves distinct, and misses further points near the edges by about 1 meV.", "Each mass is that of one parabolic band with as many holes and the same conductivity or Seebeck coefficient.", "The values without an axis are for grains of all orientations side by side. In so low a symmetry the axes are the conductivity's principal ones, which are found anew at each doping and temperature.", "While one sign of carrier conducts, the coefficient depends on how the relaxation time changes with energy, and not on its length. The second set of values has scattering in proportion to the density of states, which in doped crystals missed measurements by more, nearly always falling short, and sometimes had the wrong sign.", "Doping only moves the Fermi level in the static crystal's bands, which is crude at 10²¹ per cm³. Phonon drag and polarons are left out, and whether the crystal can be so doped or so heated isn't calculated.", "The remaining notes are on the crystal's structure and ground state.", "The gap in r²SCAN is typically 20 to 30% too narrow, by our tests."], "caution": "Some of these results are doubtful; see the notes after them.", "values": {"net_doping_per_cm3": [1e+18, 1e+19, 1e+20, 1e+21], "seebeck_coefficient_microvolt_per_K": {"300 K": [468, 277, 138, 72], "600 K": [632, 436, 259, 127], "900 K": [721, 524, 333, 167]}, "seebeck_coefficient_with_scattering_by_density_of_states_microvolt_per_K": {"300 K": [384, 193, 41, 39], "600 K": [504, 308, 132, 62], "900 K": [590, 393, 207, 87]}, "seebeck_coefficient_by_axis_microvolt_per_K": {"best conducting": {"300 K": [457, 266, 127, 73], "600 K": [614, 418, 241, 129], "900 K": [707, 510, 320, 172]}, "second": {"300 K": [463, 271, 121, 68], "600 K": [613, 417, 243, 122], "900 K": [714, 516, 328, 163]}, "third": {"300 K": [528, 340, 210, 73], "600 K": [700, 502, 311, 129], "900 K": [751, 553, 356, 166]}}, "conductivity_over_relaxation_time_1e18_per_ohm_m_s": {"300 K": [0.038, 0.37, 3.0, 23], "600 K": [0.028, 0.28, 2.6, 23], "900 K": [0.024, 0.24, 2.4, 22]}, "conductivity_over_relaxation_time_by_axis_1e18_per_ohm_m_s": {"best conducting": {"300 K": [0.051, 0.49, 3.8, 24], "600 K": [0.034, 0.33, 3.0, 23], "900 K": [0.027, 0.27, 2.6, 23]}, "second": {"300 K": [0.05, 0.48, 3.7, 23], "600 K": [0.033, 0.32, 2.9, 23], "900 K": [0.027, 0.27, 2.6, 22]}, "third": {"300 K": [0.013, 0.13, 1.5, 21], "600 K": [0.018, 0.18, 1.9, 22], "900 K": [0.02, 0.2, 2.0, 20]}}, "fermi_level_below_the_valence_band_top_eV": {"300 K": [-0.07, -0.01, 0.07, 0.22], "600 K": [-0.23, -0.11, 0.02, 0.21], "900 K": [-0.41, -0.24, -0.05, 0.18]}, "conductivity_mass_in_electron_masses": {"300 K": [0.74, 0.77, 0.94, 1.2], "600 K": [1.0, 1.0, 1.1, 1.2], "900 K": [1.2, 1.2, 1.2, 1.3]}, "seebeck_mass_in_electron_masses": {"300 K": [0.82, 0.85, 1.2, 2.5], "600 K": [1.5, 1.5, 1.7, 2.4], "900 K": [1.9, 2.0, 2.0, 2.4]}, "highest_power_factor_over_relaxation_time_1e10_W_per_m_K2_s": {"300 K": 12, "600 K": 36, "900 K": 61}, "doping_at_that_power_factor_per_cm3": {"300 K": 9e+20, "600 K": 1e+21, "900 K": 1e+21}, "seebeck_coefficient_at_that_power_factor_microvolt_per_K": {"300 K": 74, "600 K": 127, "900 K": 167}, "with_a_coefficient_of_at_least_100_microvolt_per_K": {"highest_power_factor_over_relaxation_time_1e10_W_per_m_K2_s": {"300 K": 10}, "doping_at_that_power_factor_per_cm3": {"300 K": 4e+20}, "seebeck_coefficient_at_that_power_factor_microvolt_per_K": {"300 K": 101}}, "gap_of_these_bands_eV": 2.11}, "structure": {"cell": {"a": 5.35, "b": 9.251, "c": 5.351, "beta": 109.64}, "sites": [["Mg", "2a", 0, 0, 0], ["Mg", "2d", 0, 0.5, 0.5], ["Mg", "4g", 0, 0.3372, 0], ["Ta", "4h", 0, 0.168, 0.5], ["N", "4i", 0.2308, 0, 0.7377], ["N", "8j", 0.2479, 0.1743, 0.2672]], "relaxed_in": "r²SCAN", "starting_structure": "a guess, made by putting other elements into another crystal's structure, and relaxing or resizing it with learned potentials"}, "ground_state": {"method": "r²SCAN", "program": "dft", "energy_above_hull_meV_per_atom": 0, "magnetic_order": "none"}, "notes_on_the_results": {"notes": ["The bands are r²SCAN's, corrected by a fit to HSE06's own levels at 56 k-points. Near the edges the fit misses a point that is left out of it by about 2 meV, on average.", "The bands have a gap of 2.11 eV, against a gap of 1.51 eV in r²SCAN with spin–orbit coupling.", "Within 0.3 eV of their top, the valence bands have maxima at Γ (one valley), at Γ (one valley, 0.09 eV lower) and at Γ (one valley, 0.26 eV lower).", "The highest power factor is sought among the dopings of 10¹⁷ to 10²¹ per cm³ that give the coefficient the carriers' own sign, and leave the Fermi level within 0.5 eV of the gap. At 600 and 900 K it is still rising at one of those limits. At 300 K its coefficient is under 100 μV/K in size, so the carriers' own conduction of heat would leave a poor thermoelectric."], "on_the_method": {"known_error": "In our only tests with gaps over 1 eV in r²SCAN, on three oxides and TiCoSb, whose gaps reach 2.2 eV, it fell short of all 14 measured coefficients, typically by a third."}}, "run_times": {"this_property": ["r²SCAN+SOC single point with band energies, 6 runs (12 atoms, 84 k-points): from 9 s (bands at 10 k-points) to 22 s (bands at 121 k-points) on 16 vCPUs (AMD EPYC), summing to 90 s.", "Gaussian-process model of a hybrid's correction to the bands, 3 runs: 1 to 2 s each on 4 vCPUs (AMD EPYC), summing to 5 s.", "HSE06+SOC single point with band energies, 2 runs (12 atoms, 3×3×3 k-mesh, light settings): 63 s (bands at 20 k-points) and 79 s (bands at 26 k-points) on 16 vCPUs (AMD EPYC).", "BoltzTraP2, band interpolation and Boltzmann transport (12 atoms, 7 bands, 432 irreducible k-points): 7 s on 4 vCPUs (AMD EPYC).", "BoltzTraP2, band interpolation and search for valleys (12 atoms, 7 bands, 432 irreducible k-points): 4 s on 4 vCPUs (AMD EPYC).", "Together these used 63 vCPU-minutes."]}}